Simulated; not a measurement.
{"formula": "C12H10O12Pb3", "space_group": "C2/c", "property": "relaxed structure and formation energy", "method": {"name": "r²SCAN+rVV10", "program": "dft", "known_error": "On molecular and organic crystals with hydrogen in our tests, none with a Hubbard U, it put 14 formation energies 0.1 eV per atom below their measured enthalpies, and made volumes 5% too small, on average. Its competing phases and elements may have used any of our builds. Put on one zero, their energies agreed within 0.13 meV per atom in nine of ten, but about one magnetic run in fifty ended in another state."}, "notes": ["The values with spin–orbit coupling rest on a further run, with no atom moved. All the others leave it out. In our tests on four compounds of Pb, formation energies lay 0.12 eV per atom below measured enthalpies on average without the coupling, and 0.03 below with it.", "The hull is built from a list of measured and predicted phases of these elements, in the same method. Most of those were relaxed by a learned potential and then loosely by DFT, which in a few left the potential's cell as it was.", "Without spin–orbit coupling, which lowers free atoms of Tl, Pb, Bi and Po, the cohesive energy is too high.", "The formation energy leaves out zero-point energy, which matters with so much hydrogen.", "An organic compound can lie far above the hull and still keep, since its bonds change only over high barriers.", "The groups are judged by their atoms' distances, and leave out bonds to metals.", "A label such as Pb1 counts that element's sites, in the structure's order.", "The formation energy is relative to fcc Pb, H₂ molecules, graphite and O₂ molecules.", "Our list of phases has no other structure of this formula, so none was compared.", "The gap in r²SCAN+rVV10 is typically 20 to 30% too narrow, by our tests.", "With spin–orbit coupling a gap in r²SCAN+rVV10 is usually too narrow, so it needn't be nearer the real one than the gap without."], "caution": "Some of these results are doubtful; see the notes after them.", "structure": {"cell": {"a": 19.388, "b": 8.115, "c": 9.705, "beta": 92.88}, "sites": [["Pb", "4e", 0, 0.0355, 0.25], ["Pb", "8f", 0.1849, 0.0345, 0.5448], ["H", "8f", 0.0211, 0.3895, 0.8349], ["H", "8f", 0.0561, 0.5002, 0.9743], ["H", "8f", 0.0923, 0.4389, 0.1987], ["H", "8f", 0.1728, 0.3898, 0.9359], ["H", "8f", 0.1827, 0.4653, 0.1988], ["C", "8f", 0.0465, 0.2416, 0.0059], ["C", "8f", 0.0623, 0.3868, 0.9163], ["C", "8f", 0.1323, 0.3882, 0.8533], ["C", "8f", 0.1388, 0.4551, 0.2651], ["C", "8f", 0.1476, 0.2432, 0.7619], ["C", "8f", 0.1514, 0.3, 0.3488], ["O", "8f", 0.0059, 0.2663, 0.1007], ["O", "8f", 0.0721, 0.1014, 0.9806], ["O", "8f", 0.1016, 0.1895, 0.6754], ["O", "8f", 0.1317, 0.1615, 0.3029], ["O", "8f", 0.1847, 0.3139, 0.4644], ["O", "8f", 0.2085, 0.1878, 0.7672]], "relaxed_in": "r²SCAN+rVV10", "before_relaxation": {"source": "a measured one from the Crystallography Open Database", "space_group": "C2/c", "cell": {"a": 19.713, "b": 8.151, "c": 9.793, "beta": 92.53}, "sites": [["Pb", "4e", 0, 0.0437, 0.25], ["Pb", "8f", 0.1833, 0.0391, 0.5437], ["H", "8f", 0.0282, 0.3874, 0.8387], ["H", "8f", 0.0587, 0.4871, 0.9673], ["H", "8f", 0.1047, 0.4434, 0.1983], ["H", "8f", 0.1642, 0.3871, 0.9322], ["H", "8f", 0.1848, 0.4724, 0.2174], ["C", "8f", 0.0478, 0.2415, 0.0066], ["C", "8f", 0.0633, 0.3847, 0.9142], ["C", "8f", 0.1296, 0.3862, 0.8544], ["C", "8f", 0.1426, 0.4567, 0.2671], ["C", "8f", 0.1477, 0.2388, 0.7608], ["C", "8f", 0.149, 0.3055, 0.3494], ["O", "8f", 0.0084, 0.2687, 0.0995], ["O", "8f", 0.0725, 0.1011, 0.9806], ["O", "8f", 0.104, 0.1875, 0.6764], ["O", "8f", 0.1296, 0.1659, 0.3087], ["O", "8f", 0.1864, 0.3153, 0.4656], ["O", "8f", 0.2065, 0.1839, 0.768]]}}, "values": {"formation_energy_eV_per_atom": -0.81, "energy_above_hull_meV_per_atom": 115, "cohesive_energy_eV_per_atom": 5.12, "band_gap_eV": 4.36, "gap_is_direct": false, "least_direct_gap_eV": 4.38, "density_g_per_cm3": 4.22, "volume_Å3_per_atom": 10.3, "magnetic_order": "none", "formation_energy_with_spin_orbit_eV_per_atom": -0.784, "band_gap_with_spin_orbit_eV": 4.04, "least_direct_gap_with_spin_orbit_eV": 4.06, "covalent_groups_of_non_metals_per_formula_unit": {"C6H5O6": 2}, "dimensions_of_bonding": 2, "is_polar": false, "nearest_neighbours_Å": {"H–C": 1.09, "C–O": 1.26, "Pb–O": 2.37}, "neighbours": {"Pb1": "8 O (2 at 2.37, 2 at 2.77 and 4 at 2.81 Å, the nearest two 76° apart) [2 more O at 3.07 Å]", "Pb2": "6 O at 2.40 to 2.82 Å [1 more O at 3.18 Å]", "H1, H2, H3, H4 and H5": "1 C at 1.09 to 1.10 Å", "C1, C5 and C6": "2 O at 1.26 to 1.27 Å (121 to 123° apart) and 1 C at 1.51 Å", "C2 and C4": "2 H at 1.09 to 1.10 Å (105 to 108° apart) and 2 C at 1.51 to 1.54 Å (C–C–C 114 to 117°)", "C3": "1 H at 1.09 Å and 3 C (1 at 1.51, 1 at 1.52 and 1 at 1.54 Å)", "O1 and O6": "1 C at 1.26 Å and 1 Pb at 2.37 to 2.51 Å (C–O–Pb 91 to 112°)", "O2, O3 and O5": "1 C at 1.27 Å and 2 Pb (1 at 2.40 to 2.50 and 1 at 2.81 to 2.82 Å)", "O4": "1 C at 1.26 Å and 2 Pb at 2.72 and 2.77 Å"}, "shortest_distances_of_other_pairs_Å": {"Pb–C": 2.83}, "lowest_mixture_of_other_formulas": [{"formula": "Pb3(CO3)2(OH)2", "space_group": "C2", "share_of_atoms": 0.405, "formation_energy_eV_per_atom": -1.428, "structure_is_from": "our own calculations"}, {"formula": "H2O", "space_group": "R-3", "share_of_atoms": 0.324, "formation_energy_eV_per_atom": -1.067, "structure_is_from": "the Materials Project"}, {"formula": "C", "share_of_atoms": 0.27}], "energy_above_that_mixture_meV_per_atom": 115}, "measured": ["Measured at 160 K: a = 19.713 Å, b = 8.151 Å, c = 9.793 Å and β = 92.53° (Gabriel et al., Crystal Growth & Design, 2015; COD 4512845). The relaxed volume is 3.0% smaller. In the measured cell, the relaxed fractional coordinates put every atom but H within 0.08 Å of its measured place, and every H within 0.25 Å. A measured place of H is often rough, above all where it was found with X-rays, which hardly see H and put it too near the atom that it is bonded to. One C atom's nearest C in the measured crystal lies at 1.47 Å, and in the relaxed one those two lie 1.51 Å apart. One C atom's 2 nearest O in the measured crystal lie at a mean of 1.24 Å, and in the relaxed one the same atoms lie at a mean of 1.27 Å. Either the calculation or the measurement may be at fault, since published coordinates are often much less sure than the cell."], "notes_on_the_results": {"notes": ["DFT reaches this structure both by itself and after a learned potential has taken the relaxation's first steps. No distortion of lower symmetry was looked for, except any that an order of spins or orbitals brings, so the crystal may be unstable against one.", "Through its 8 O, Pb1 shares edges with 2 Pb, and corners with 2 Pb. Through its 6 O, Pb2 shares edges with 2 Pb, and a corner with 1 Pb (Pb–O–Pb 107°). That count leaves out C.", "The strongest bonds, judged by their lengths, form layers, and the shortest contact between those is H–O at 2.46 Å. Between atoms other than H it is O–O at 2.79 Å.", "No moments survive from a start with parallel spins.", "The band gap is indirect, from a point near k = (0.32, 0, 0.44) to Γ. The least direct gap lies at Γ. Here k is in the reciprocal axes of the conventional cell.", "Its band edges weren't searched for again with spin–orbit coupling, so its gap with that may be too wide."]}, "run_times": {"relaxation_and_ground_state": ["The learned potential PET-MAD, first guess at the structure, which DFT may not use (74 atoms): 18 s on 4 vCPUs (Intel Xeon).", "r²SCAN+rVV10 single point, 3 runs (74 atoms): from 8 s (10 k-points) to 16 s (15 k-points, spin-polarised) on 16 vCPUs (AMD EPYC), summing to 40 s.", "r²SCAN+rVV10 relaxation, 4 runs (74 atoms): from 16 s (10 k-points, 6 steps) to 34 s (15 k-points, 11 steps) on 16 vCPUs (AMD EPYC), summing to 97 s.", "r²SCAN+rVV10 single point with band energies, 2 runs (74 atoms, 15 k-points): 18 s (bands at 24 k-points) and 31 s (bands at 58 k-points) on 16 vCPUs (AMD EPYC).", "r²SCAN+rVV10+SOC single point with band energies (74 atoms, 10 k-points, bands at 12 k-points): 38 s on 16 vCPUs (AMD EPYC).", "Together these used 61 vCPU-minutes."]}}